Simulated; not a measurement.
{"material": "amorphous SiO₂/largely crystalline HfO₂ with an oxide layer of 75% Nb and 25% Te", "family": "dipole layers between amorphous silica and largely crystalline hafnia", "design": {"dopant": "Te", "codopant": "Nb", "share": 75}, "added_cations_1e14_per_cm2": {"Nb": 5.44, "Te": 1.81}, "method": "Learned potentials made this structure. NEP89 quenched the two films, and PET-MAD relaxed them, and then, with every mass set to 25 u, melted the middle of the stack at 5000 K, held it at 3200 K for 4.5 ps, cooled it to 1400 K in 9 ps and then to 100 K, and relaxed it. r²SCAN at 500 eV (PAW, Γ point, dipole correction) then relaxed it for up to 12 steps, towards 0.12 eV/Å. Atoms tagged 0 stayed where the potentials put them, and those tagged 2 moved as one body. The undoped stacks' and crystalline oxides' values were calculated beforehand in the DFT code, with the same PAW files. A threshold shift is the vacuum step of a blank, which is the same stack with a layer of HfO₂, less this stack's.", "check_against_measurements": "This method missed its check: for six elements, differences between mean shifts were 0.32 V off, where 0.25 was allowed and predicting no change gives 0.44. That supports a large change's direction, and not its size. The other quantities are unchecked. No measured shift was compared for Nb. No measured shift was compared for Te.", "limits": "There is no silicon channel, gate metal or fixed charge, and the layer was put at the interface by hand. The potentials have no explicit long-range electrostatics. PET-MAD's energies favour large dipoles more than r²SCAN's do, so it probably exaggerates differences between layers. The slab's free faces can set its gap. The melt's height is fixed by an assumed volume for each oxide, which the added thickness mostly repeats.", "note": "This is one small glass. Its step scatters from glass to glass by 0.6 to 1.2 V, depending on the layer, so only the mean of many is a prediction. A state's shares are as the DFT code divides it among the atoms, and another division would give other shares.", "zero_of_the_shifts": "The blank only adds HfO₂ to HfO₂, which should shift nothing, yet its vacuum step lies 0.26 ± 0.05 V from that of the stack with no layer, for an unknown cause. So the zero of these shifts is unsure by about that much, and those from the blank were mostly more negative than the measured ones.", "threshold_shift_of_all_cells_V": {"mean": -0.487, "standard_error": 0.064, "cells": 126, "mean_from_the_stack_with_no_layer": -0.21}, "r2SCAN": {"vacuum_step_hafnia_less_silica_eV": -0.924, "slab_gap_eV": 3.102, "highest_filled_state_shares": {"Si": 0.0, "O": 0.94, "Hf": 0.05, "Nb": 0.0, "Te": 0.0}, "lowest_empty_state_shares": {"Si": 0.0, "O": 0.33, "Hf": 0.03, "Nb": 0.58, "Te": 0.05}, "threshold_shift_V": -0.602, "largest_force_left_eV_per_angstrom": 0.397, "dopants": {"Nb": {"effective_coordination_number": 4.86, "oxygen_bond_angstrom": 1.927, "share_of_its_oxygens_on_Si": 0.12, "share_of_its_oxygens_on_Hf": 0.46}, "Te": {"effective_coordination_number": 3.61, "oxygen_bond_angstrom": 1.956, "share_of_its_oxygens_on_Si": 0.12, "share_of_its_oxygens_on_Hf": 0.25}}, "Si_O_Si_bridges": 46, "oxygens_on_one_Si": 4, "O_O_bonds": 0}, "structure_from_the_learned_potentials": {"cell_angstrom": [10.5, 10.5, 30.0], "elements": "Si Si O O Si O Si O Si Si O O O O O O Si O O Si O O Si O O O O O Si O O O O Si O O Si Si O O Si O Si Si O O Si Si O O O O O O Si O O O O O O O Si O O Si O Si Si O O Si O O O Hf Hf O Hf Hf O Hf Hf O O O O O O Hf O O O O O O O O O Hf Hf O O O Hf Hf O O O Hf O O O O Hf O Hf O O Hf Hf O Hf Hf Hf Hf O O O O O Hf O Hf O O O O O Hf O O O Hf O O Nb Nb O Nb O O Te O O O Te O O O O Nb Nb O O O O O O Nb O", "tags": "101011110001111000100001101100000001100111100011101010011100011000010001112212221112122122111221222121121112122221211122121121211122221121211122111111111111111111111111111", "positions_angstrom": [[1.111, 4.164, 11.594], [3.743, 7.962, 6.227], [10.041, 8.146, 12.741], [6.683, 7.696, 8.122], [10.108, 6.623, 12.055], [1.275, 7.917, 9.512], [6.325, 6.333, 12.062], [2.718, 5.629, 9.31], [7.82, 4.75, 7.28], [2.595, 2.684, 7.556], [5.491, 1.182, 6.393], [0.5, 3.165, 12.799], [9.249, 5.546, 12.885], [2.514, 8.824, 14.18], [5.95, 9.859, 10.548], [7.615, 5.301, 8.798], [2.109, 6.927, 8.536], [10.08, 1.79, 8.393], [6.041, 6.55, 10.512], [6.416, 6.373, 9.006], [4.412, 10.348, 8.355], [3.906, 3.559, 7.875], [4.159, 0.345, 6.819], [7.88, 10.006, 12.336], [7.14, 7.724, 12.29], [9.396, 4.462, 7.116], [4.511, 3.152, 12.891], [4.36, 1.481, 10.695], [6.806, 7.455, 6.51], [1.114, 6.364, 7.404], [6.284, 1.548, 8.89], [2.072, 2.208, 8.992], [2.573, 7.153, 5.375], [4.028, 4.717, 8.996], [5.128, 5.672, 8.343], [0.334, 3.9, 10.154], [10.16, 8.15, 9.636], [6.64, 1.864, 7.324], [7.368, 5.939, 6.254], [2.527, 3.477, 11.366], [9.993, 1.967, 12.292], [1.027, 5.759, 11.948], [9.467, 9.601, 12.152], [9.496, 8.738, 6.582], [3.752, 9.564, 5.927], [1.523, 3.654, 6.883], [6.491, 9.23, 11.971], [0.529, 2.378, 9.547], [4.697, 4.064, 10.321], [0.493, 5.216, 5.187], [6.907, 4.909, 12.551], [6.892, 3.44, 7.047], [8.255, 4.043, 14.793], [9.544, 8.254, 8.143], [1.056, 6.641, 5.812], [9.603, 6.886, 10.517], [9.81, 9.461, 10.548], [0.031, 1.531, 10.826], [3.296, 7.754, 7.791], [2.926, 1.389, 6.666], [8.011, 1.134, 6.927], [10.074, 0.44, 12.942], [4.07, 2.973, 11.361], [10.473, 7.84, 5.63], [5.292, 7.533, 5.894], [9.605, 1.288, 6.899], [10.063, 10.273, 6.517], [5.226, 0.546, 9.646], [0.107, 3.94, 6.179], [7.954, 8.522, 6.04], [10.096, 2.412, 5.79], [8.274, 4.274, 13.192], [2.778, 0.537, 19.309], [8.501, 2.338, 20.945], [1.934, 4.044, 22.996], [8.653, 0.543, 24.378], [7.062, 2.293, 19.504], [4.652, 7.548, 22.803], [3.406, 0.545, 24.388], [6.067, 2.294, 23.277], [8.564, 5.785, 20.68], [1.959, 9.194, 19.416], [1.772, 2.334, 19.399], [9.904, 4.047, 22.792], [0.579, 2.166, 21.104], [9.903, 0.546, 22.796], [4.702, 2.298, 24.754], [5.382, 6.812, 18.81], [4.652, 0.549, 22.8], [0.82, 5.795, 23.278], [3.282, 2.477, 20.74], [2.246, 9.361, 17.31], [2.271, 2.458, 17.386], [9.901, 7.546, 22.793], [1.933, 7.547, 22.998], [5.862, 9.03, 20.99], [9.951, 2.298, 24.752], [7.511, 9.296, 24.802], [7.51, 5.791, 24.807], [7.053, 9.4, 19.425], [6.067, 9.295, 23.28], [4.027, 5.223, 16.432], [3.433, 4.621, 18.956], [2.26, 2.295, 24.813], [9.521, 7.504, 20.625], [9.676, 0.576, 20.714], [5.118, 7.946, 15.441], [2.261, 9.296, 24.812], [0.588, 9.406, 20.945], [3.405, 7.545, 24.389], [7.182, 0.545, 22.986], [4.652, 4.052, 22.802], [1.932, 0.545, 22.999], [3.383, 9.249, 20.888], [0.82, 2.295, 23.281], [5.8, 2.378, 21.185], [9.433, 7.535, 17.211], [5.718, 5.789, 21.216], [9.952, 9.291, 24.752], [8.656, 7.541, 24.379], [9.594, 4.132, 20.604], [7.509, 2.292, 24.801], [4.302, 0.625, 20.695], [4.474, 7.399, 20.69], [0.819, 9.294, 23.281], [1.846, 5.836, 19.611], [7.183, 4.045, 22.987], [8.695, 9.76, 16.856], [2.96, 7.478, 19.206], [0.379, 7.466, 18.957], [7.179, 7.543, 22.994], [3.405, 4.045, 24.389], [9.951, 5.792, 24.749], [8.655, 4.042, 24.377], [0.525, 5.902, 21.149], [5.771, 0.643, 19.351], [4.702, 5.796, 24.764], [8.538, 9.34, 20.937], [2.259, 5.796, 24.809], [4.526, 4.156, 20.753], [0.224, 8.259, 15.86], [6.764, 4.813, 16.932], [4.704, 9.298, 24.758], [6.065, 5.793, 23.285], [8.581, 2.806, 12.471], [7.76, 2.019, 17.04], [8.494, 4.057, 16.747], [1.512, 2.281, 15.78], [5.75, 3.795, 19.083], [5.144, 5.248, 17.892], [2.427, 0.848, 15.079], [8.278, 0.568, 19.103], [6.801, 9.036, 15.892], [4.898, 6.479, 12.778], [0.181, 0.933, 18.816], [0.223, 0.533, 15.973], [4.053, 4.572, 14.459], [9.562, 5.556, 16.982], [10.138, 2.775, 16.487], [6.128, 9.21, 17.595], [3.044, 6.202, 14.263], [9.31, 0.989, 17.308], [1.538, 9.575, 15.685], [5.185, 9.201, 12.961], [8.316, 7.875, 18.88], [0.716, 4.119, 19.284], [8.549, 3.658, 18.774], [3.169, 5.789, 21.134], [7.764, 7.444, 16.02], [4.096, 7.867, 13.924], [2.399, 3.671, 14.812]]}, "structure_after_r2SCAN": {"cell_angstrom": [10.5, 10.5, 30.0], "elements": "Si Si O O Si O Si O Si Si O O O O O O Si O O Si O O Si O O O O O Si O O O O Si O O Si Si O O Si O Si Si O O Si Si O O O O O O Si O O O O O O O Si O O Si O Si Si O O Si O O O Hf Hf O Hf Hf O Hf Hf O O O O O O Hf O O O O O O O O O Hf Hf O O O Hf Hf O O O Hf O O O O Hf O Hf O O Hf Hf O Hf Hf Hf Hf O O O O O Hf O Hf O O O O O Hf O O O Hf O O Nb Nb O Nb O O Te O O O Te O O O O Nb Nb O O O O O O Nb O", "tags": "101011110001111000100001101100000001100111100011101010011100011000010001112212221112122122111221222121121112122221211122121121211122221121211122111111111111111111111111111", "positions_angstrom": [[1.213, 4.035, 11.671], [3.743, 7.962, 6.227], [10.192, 8.028, 12.701], [6.683, 7.696, 8.122], [10.257, 6.511, 12.012], [1.315, 7.955, 9.491], [6.585, 6.288, 11.92], [2.713, 5.623, 9.308], [7.82, 4.75, 7.28], [2.595, 2.684, 7.556], [5.491, 1.182, 6.393], [0.615, 2.998, 12.887], [9.406, 5.437, 12.857], [2.737, 8.92, 14.062], [6.135, 9.846, 10.407], [7.615, 5.301, 8.798], [2.109, 6.927, 8.536], [10.08, 1.79, 8.393], [5.858, 6.553, 10.495], [6.416, 6.373, 9.006], [4.412, 10.348, 8.355], [3.906, 3.559, 7.875], [4.159, 0.345, 6.819], [8.006, 9.947, 12.365], [7.456, 7.678, 11.845], [9.396, 4.462, 7.116], [4.737, 3.24, 12.81], [4.45, 1.41, 10.732], [6.806, 7.455, 6.51], [1.114, 6.364, 7.404], [6.284, 1.548, 8.89], [2.072, 2.208, 8.992], [2.573, 7.153, 5.375], [4.028, 4.717, 8.996], [5.128, 5.672, 8.343], [0.361, 3.794, 10.267], [10.194, 8.097, 9.619], [6.64, 1.864, 7.324], [7.368, 5.939, 6.254], [2.602, 3.313, 11.428], [10.12, 1.811, 12.301], [1.164, 5.638, 11.954], [9.577, 9.476, 12.164], [9.496, 8.738, 6.582], [3.752, 9.564, 5.927], [1.523, 3.654, 6.883], [6.709, 9.156, 11.773], [0.547, 2.315, 9.568], [4.702, 4.022, 10.28], [0.493, 5.216, 5.187], [7.202, 4.799, 12.022], [6.892, 3.44, 7.047], [8.106, 4.077, 14.576], [9.544, 8.254, 8.143], [1.056, 6.641, 5.812], [9.758, 6.766, 10.467], [9.816, 9.375, 10.548], [0.159, 1.395, 10.83], [3.296, 7.754, 7.791], [2.926, 1.389, 6.666], [8.011, 1.134, 6.927], [10.231, 0.291, 12.948], [4.171, 2.923, 11.342], [10.473, 7.84, 5.63], [5.292, 7.533, 5.894], [9.605, 1.288, 6.899], [10.063, 10.273, 6.517], [5.275, 0.514, 9.626], [0.107, 3.94, 6.179], [7.954, 8.522, 6.04], [10.096, 2.412, 5.79], [8.361, 4.183, 12.993], [2.9, 0.861, 19.021], [8.604, 2.666, 20.647], [2.026, 4.366, 22.72], [8.746, 0.864, 24.102], [7.158, 2.629, 19.2], [4.745, 7.87, 22.526], [3.499, 0.867, 24.111], [6.16, 2.616, 23.001], [8.668, 6.122, 20.388], [2.069, 9.528, 19.149], [1.861, 2.634, 19.11], [9.997, 4.369, 22.516], [0.685, 2.467, 20.82], [9.996, 0.868, 22.52], [4.795, 2.62, 24.478], [5.497, 7.181, 18.568], [4.745, 0.87, 22.524], [0.913, 6.117, 23.002], [3.374, 2.817, 20.435], [2.387, 9.666, 17.04], [2.283, 2.738, 17.067], [9.994, 7.868, 22.517], [2.026, 7.869, 22.722], [5.951, 9.356, 20.738], [10.044, 2.619, 24.476], [7.604, 9.618, 24.526], [7.603, 6.112, 24.531], [7.149, 9.721, 19.181], [6.16, 9.617, 23.004], [4.134, 5.694, 16.128], [3.551, 4.976, 18.648], [2.353, 2.617, 24.537], [9.632, 7.835, 20.342], [9.762, 0.893, 20.447], [5.187, 8.222, 15.374], [2.354, 9.617, 24.536], [0.676, 9.71, 20.659], [3.498, 7.867, 24.113], [7.275, 0.866, 22.71], [4.745, 4.374, 22.526], [2.025, 0.867, 22.723], [3.47, 9.59, 20.623], [0.913, 2.616, 23.005], [5.894, 2.717, 20.901], [9.526, 7.784, 16.92], [5.813, 6.11, 20.942], [10.045, 9.613, 24.476], [8.749, 7.863, 24.103], [9.701, 4.469, 20.329], [7.602, 2.614, 24.525], [4.401, 0.967, 20.422], [4.566, 7.725, 20.428], [0.912, 9.616, 23.005], [1.94, 6.164, 19.329], [7.276, 4.367, 22.711], [8.704, 10.16, 16.492], [3.056, 7.808, 18.951], [0.48, 7.746, 18.656], [7.272, 7.865, 22.718], [3.498, 4.366, 24.112], [10.044, 6.114, 24.473], [8.748, 4.364, 24.101], [0.623, 6.228, 20.872], [5.879, 0.969, 19.101], [4.795, 6.118, 24.488], [8.626, 9.657, 20.692], [2.352, 6.117, 24.532], [4.636, 4.481, 20.471], [0.308, 8.592, 15.629], [6.831, 5.193, 16.666], [4.797, 9.619, 24.482], [6.158, 6.114, 23.009], [8.723, 2.668, 12.409], [7.797, 2.363, 16.899], [8.494, 4.34, 16.495], [1.543, 2.55, 15.45], [5.848, 4.136, 18.785], [5.206, 5.639, 17.63], [2.481, 1.1, 14.744], [8.382, 0.866, 18.839], [6.878, 9.401, 15.661], [5.623, 6.438, 13.187], [0.275, 1.22, 18.541], [0.343, 0.816, 15.768], [4.277, 4.659, 14.3], [9.624, 5.828, 16.624], [10.153, 3.045, 16.167], [6.234, 9.571, 17.363], [3.303, 6.218, 13.703], [9.402, 1.312, 17.049], [1.681, 9.847, 15.42], [5.4, 9.076, 12.74], [8.454, 8.241, 18.583], [0.836, 4.432, 19.018], [8.653, 4.031, 18.504], [3.263, 6.098, 20.85], [7.866, 7.823, 15.73], [4.308, 7.916, 13.829], [2.53, 3.916, 14.552]]}, "run_times": ["melt and quench of 2 cells with the learned potential PET-MAD, 64 runs (171 atoms): 3,088 to 7,959 s each on 4 vCPUs (AMD EPYC, Intel Xeon).", "r²SCAN relaxation, 128 runs (171 atoms): 127 to 1,144 s each on 16 vCPUs (AMD EPYC, Intel Xeon).", "HSE06 single point, 4 runs (171 atoms): 452 to 833 s each on 16 vCPUs (AMD EPYC, Intel Xeon)."]}